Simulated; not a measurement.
{"formula": "Ca2Pt2ZnIn3", "space_group": "Cm", "property": "optical response and colour of a metal", "method": {"name": "r²SCAN", "program": "dft", "known_error": "In our tests on 21 metals, its reflectance near 633 nm missed the measured one by 4 percentage points in the median, but by 19 to 28 in copper, TiN and AuAl₂, and in an earlier test by 38 in VN."}, "notes": ["The spectrum is that of independent particles, without local fields or spin–orbit coupling. The free electrons' damping isn't calculated, but taken as 0.1 eV. The transitions between bands are smeared by 0.1 eV, and their lifetimes, which would smooth peaks and dips, are left out.", "A reflectance is a flat surface's at normal incidence, and the colour is that of its mirror reflection in daylight. They and ε are means over polarisations. The film is free-standing and has that mean ε, and the sunlight is AM1.5G. The sphere is far smaller than the wavelength, and a value for a range is a mean over photon energy. The dip is the lowest clear local minimum from 390 to 750 nm, and its place is only rough.", "The lowest plasmon is taken as the first energy at which ε₁ rises through zero with an ε₂ under 2, or under 5 if that zero is sharp. The strongest peak of energy loss can lie far higher. Over 8 eV ε₁ often grazes zero, so the plasmon can be many eV wide, and another zero could have counted. Its energy hasn't been tested against measurement."], "structure": {"cell": {"a": 10.268, "b": 4.341, "c": 7.818, "beta": 90.47}, "sites": [["Ca", "2a", 0, 0, 0], ["Ca", "2a", 0.1345, 0, 0.5263], ["Pt", "2a", 0.282, 0, 0.0002], ["Pt", "2a", 0.8452, 0, 0.5135], ["Zn", "2a", 0.721, 0, 0.814], ["In", "2a", 0.4195, 0, 0.3098], ["In", "2a", 0.4252, 0, 0.7086], ["In", "2a", 0.7088, 0, 0.2013]], "relaxed_in": "r²SCAN", "starting_structure": "a calculated one from the Open Quantum Materials Database"}, "values": {"unscreened_plasma_energy_of_free_electrons_eV": 4.68, "least_unscreened_plasma_energy_over_polarisations_eV": 3.6, "polarisation_of_plasmon_and_onset": "in the direction in which the crystal conducts best", "lowest_plasmon_eV": 11.96, "interband_onset_eV": null, "reflectance_percent": {"450 nm": 49, "550 nm": 48, "633 nm": 56, "650 nm": 58}, "permittivity_at_633_nm": {"ε1": -4.6, "ε2": 14}, "dip_in_reflectance": {"wavelength_nm": 530, "reflectance_percent": 48}, "interband_ε2": {"0.5 eV": 47, "0.75 eV": 29, "1 eV": 27, "1.25 eV": 21, "1.5 eV": 22, "2 eV": 13, "3 eV": 14, "5 eV": 3.8}, "plasmonic_quality_−ε1/ε2_at_633_nm": 0.33, "colour_CIELAB": {"L*": 76, "a*": 5, "b*": 1, "C*": 5}, "sunlight_absorbed_by_an_opaque_piece_percent": 40, "daylight_through_a_10_nm_film_percent": 32, "width_of_hyperbolic_range_eV": 0.0, "absorption_of_a_small_sphere_in_water_um2_per_um3": {"400 to 700 nm": 19, "700 to 1350 nm": 5.7}, "mean_interband_ε2_from_800_to_2500_nm": 27}, "ground_state": {"method": "r²SCAN", "program": "dft", "energy_above_hull_meV_per_atom": 19, "magnetic_order": "none"}, "notes_on_the_results": {"notes": ["The free electrons' plasma energy is 4.68 eV (5.3 along c, 5.0 along b and 3.6 along a). The plasmon is given for light polarised in the direction in which the crystal conducts best. That polarisation's ε₁ first rises through zero at 2.44 eV, but with an ε₂ of 11 that is too damped to count as a plasmon. The lowest zero that is sharp, or has little loss, is the plasmon at 11.96 eV.", "For light polarised in the direction in which the crystal conducts best, the ε₂ of the transitions between bands is already over 1 at 0.3 eV, the lowest energy that is looked at, so no onset is given. A clear window, in which it stays under 1 just above the plasmon, is looked for only where the plasmon lies under 5 eV.", "At 633 nm, by axis, ε is −9.1 + 18i along b, −6.0 + 9.3i perpendicular to the ab plane and 1.2 + 15i along a. Depending on the polarisation, the reflectance runs from 47 to 64%, a contrast of 17 points.", "Between 0.5 and 5 eV, a small sphere of it in water absorbs with its most prominent peak at 4.92 eV, where its cross-section for each volume is 115 μm² per μm³ and ε is −2.5 + 3.3i for the polarisation that absorbs most. The sphere's plasmon needs ε₁ near −3.5 and a small ε₂.", "From 1.88 eV to 2.98 eV, ε₁ is negative for one polarisation and positive for another, and that is the widest of several such stretches. But to count as hyperbolic it has to be larger in size than ε₂ in both, and no such range is 0.05 eV wide. Within that stretch it comes nearest at 2.20 eV, where ε is −5.0 + 13i along b and 3.1 + 15i at 4° from a."]}, "run_times": {"this_property": ["r²SCAN single point with independent-particle optics (8 atoms, 360 k-points, 125 bands, k·p interpolation between the k-points): 4.4 min on 4 vCPUs (AMD EPYC)."]}}